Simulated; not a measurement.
{"material": "amorphous Bi₃₅Al₁₉Te₄₆ oxide", "nominal_atomic_percent": {"Al": 6.96, "Bi": 12.82, "O": 63.37, "Te": 16.85}, "how_its_cells_were_made": "The learned potential PET-MAD-S 1.6 cooled 6 melts of about 101 atoms (starting temperature 3200 to 3900 K) at 71 to 85 K/ps, with its pressure corrected to DFT's, to 45% of their starting temperature, and then to 300 K in a few ps. VASP, in r²SCAN+rVV10 without spin, then relaxed each glass's atoms and volume at 0 K. Springs kept the hot anions from pairing. So fast a quench leaves more disorder than a real glass has, and the composition may really crystallise or unmix.", "cell": "Number 2 of 6. One cell's values scatter about the glass's.", "atoms_in_the_cell": {"Al": 7, "Bi": 13, "O": 64, "Te": 17}, "structure": {"method": "A learned potential's quench, last relaxed in r²SCAN+rVV10 by our DFT code.", "cubic_cell_side_angstrom": 11.75, "positions_angstrom": {"Al": [[0.61, 7.13, 5.64], [10.77, 4.04, 6.67], [2.06, 4.54, 5.1], [11.18, 8.56, 11.26], [5.05, 8.91, 2.4], [10.69, 9.87, 8.5], [0.55, 3.12, 9.22]], "Bi": [[5.84, 11.69, 0.63], [8.22, 0.35, 9.53], [0.44, 0.02, 10.47], [10.0, 3.14, 11.69], [6.15, 6.17, 3.38], [7.08, 10.12, 4.6], [2.08, 3.65, 1.02], [9.36, 10.5, 1.35], [2.19, 11.18, 2.93], [2.25, 8.96, 8.11], [7.95, 4.11, 8.95], [5.31, 7.04, 11.37], [1.63, 7.18, 1.8]], "O": [[5.66, 5.11, 0.55], [1.24, 4.65, 3.52], [11.06, 10.91, 2.74], [7.42, 7.16, 10.85], [11.4, 5.83, 1.65], [11.05, 3.25, 2.17], [1.01, 3.34, 6.0], [5.98, 8.36, 3.94], [10.92, 3.78, 8.38], [11.37, 5.68, 6.42], [3.76, 9.53, 3.6], [3.74, 6.88, 3.41], [8.0, 3.59, 1.14], [8.89, 8.99, 3.77], [5.03, 10.0, 11.12], [6.39, 3.71, 7.01], [6.24, 6.16, 8.29], [5.92, 3.82, 9.85], [3.36, 10.95, 8.01], [10.96, 10.27, 11.69], [5.58, 11.23, 6.15], [6.5, 3.74, 3.53], [10.46, 11.5, 9.34], [7.46, 8.79, 6.35], [9.85, 1.03, 1.33], [0.97, 1.08, 1.85], [9.76, 7.97, 0.4], [3.43, 11.29, 1.26], [9.42, 5.35, 10.88], [5.88, 0.38, 8.92], [3.59, 3.41, 11.2], [3.56, 8.53, 1.06], [8.91, 4.58, 6.58], [8.32, 2.19, 7.71], [2.15, 6.16, 5.71], [0.51, 0.55, 5.66], [2.91, 1.14, 4.06], [11.74, 7.98, 7.16], [1.0, 4.45, 10.64], [1.41, 6.61, 8.84], [2.14, 3.86, 8.51], [11.16, 7.19, 4.23], [10.85, 8.32, 9.54], [9.16, 0.17, 5.04], [7.86, 11.32, 11.52], [11.72, 2.12, 10.6], [2.66, 5.68, 0.8], [8.81, 9.73, 8.62], [6.75, 1.24, 2.38], [10.66, 10.28, 6.74], [10.16, 2.7, 5.62], [0.77, 10.16, 8.88], [3.61, 3.7, 4.95], [5.72, 6.11, 5.56], [9.09, 7.04, 7.84], [1.01, 8.09, 0.02], [5.96, 7.62, 1.49], [8.47, 2.39, 10.36], [3.27, 8.48, 9.92], [1.64, 8.5, 4.92], [3.95, 3.03, 2.21], [6.1, 10.33, 2.15], [8.48, 6.24, 3.64], [0.9, 1.57, 8.23]], "Te": [[5.25, 10.71, 7.91], [7.69, 8.28, 8.15], [11.06, 6.64, 8.35], [7.85, 2.68, 2.76], [9.32, 7.49, 4.8], [10.35, 0.35, 6.45], [2.43, 5.27, 9.73], [3.17, 9.78, 11.41], [8.19, 2.94, 5.99], [3.49, 8.05, 4.87], [11.1, 4.85, 3.19], [8.62, 6.47, 0.4], [4.41, 2.34, 3.88], [11.1, 1.07, 2.82], [5.46, 3.38, 11.6], [1.77, 1.66, 6.58], [5.22, 5.2, 7.08]]}}, "density": {"method": "The volume that VASP's r²SCAN+rVV10 gave after the learned potential's quench.", "known_error": "It was 4% from the measured density (root mean square) in 45 oxide glasses and dense films.", "g_per_cm3": 6.24}, "thermal_conductivity": {"method": "Calculated by the harmonic theory of Allen and Feldman, in r²SCAN+rVV10 without spin, by our plane-wave PAW DFT code. That relaxed the cell's atoms again at its volume, to 0.003 eV/Å, and found its force constants by perturbation theory, at 500 eV and Γ. They were interpolated to 4×4×4 wavevectors, with the long-ranged forces of the Born charges. A mode's diffusivity sums its couplings to the others by the heat flux, and we gave that sum's delta function a Gaussian's standard deviation of 0.91 meV, which is four spacings of the lower half of the modes. The modes have Bose–Einstein statistics, and the structure is frozen at every temperature. Anharmonicity, the long free paths of sound waves, any electrons' heat and a film's interfaces are left out.", "known_error": "It usually reads low, and it failed its check on films. For about 55 bulk oxide glasses at room temperature, it gave a median 0.8 of the measured value, and 0.65 to 1.1 for eight in ten. About a quarter of those were measured as diffusivities, which we multiplied by our own heat capacities. For 19 oxide and nitride films the median was 0.8 too, but that range was 0.5 to 1.6, and it predicted the changes between one laboratory's films no better than assuming none. In–Zn and In–Ga–Zn oxides read 0.45 to 0.75, and no oxide of Hf or Zr could be checked. Other temperatures are nearly unchecked, and the cold values can be much lower still, as Si₃N₄'s was at 100 K.", "cautions": ["Some of these results are doubtful; see the notes after them."], "at_300_k_w_per_m_k": 0.446, "along_x_y_and_z_at_300_k_w_per_m_k": [0.449, 0.474, 0.417], "by_temperature_w_per_m_k": {"100 K": 0.27, "150 K": 0.337, "200 K": 0.386, "250 K": 0.421, "300 K": 0.446, "400 K": 0.479, "500 K": 0.498, "600 K": 0.509}, "notes_on_the_results": {"cautions": ["In this cell, some interpolated modes away from Γ are imaginary, and are left out."]}}, "dielectric_response": {"method": "Perturbation theory in r²SCAN+rVV10 by our DFT code, on a shifted 2×2×2 mesh, with the ions' part from the harmonic modes at Γ. One soft mode can dominate that part in a cell.", "known_error": "These weren't themselves checked against measurements. In 356 oxide cells both constants were a median 2% above those of a method in VASP, whose static constant erred by about 25% against measured oxides. That one was 1.6 to 1.8 times too high for five of nine films with much La or Zr, and only 0.4 to 0.6 of the four highest measured constants, those of Nb₂O₅, SrTa₂O₆, LaLuO₃ and a bismuth borate.", "electronic_dielectric_constant": 4.4, "static_dielectric_constant": 19.2, "mean_born_charges_e": {"Al": 2.98, "Bi": 4.23, "O": -2.17, "Te": 3.71}}, "run_times": ["r²SCAN+rVV10 relaxation, perturbation theory with a field and Allen–Feldman sums in our DFT code (101 atoms): 836 s on 16 vCPUs (AMD EPYC)."]}